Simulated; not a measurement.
{"formula": "Sr3CaCu4O8", "space_group": "Pmmm", "property": "relaxed structure and formation energy", "method": {"name": "r²SCAN+U (U = 3 eV on Cu)", "program": "dft", "known_error": "On oxides, oxysalts and halides of mono- and divalent Cu in our tests, each left out of the fit of its elements' energies, it missed measured formation enthalpies by 0.02 eV per atom on average. Its competing phases and elements may have used one too. Put on one zero, their energies agreed within 0.13 meV per atom in nine of ten, but about one magnetic run in fifty ended in another state."}, "notes": ["A learned potential took the relaxation's first steps, and DFT finished it. No distortion of lower symmetry was looked for, except any that an order of spins or orbitals brings, so the crystal may be unstable against one.", "The hull is built from a list of measured and predicted phases of these elements, in the same method. Most of those were relaxed by a learned potential and then loosely by DFT, which in a few left the potential's cell as it was.", "The energies of the metals with a U, and of O₂, F₂ and Cl₂, each have a shift that is fitted to measured formation enthalpies.", "A label such as Sr1 counts that element's sites, in the structure's order.", "The formation energy is relative to fcc Sr (ferromagnetic in r²SCAN, unlike the real metal; the moments lower it by about 8 meV per atom), fcc Ca, Cu's fitted energy and O₂'s fitted energy.", "Our list of phases has no other structure of this formula, so none was compared.", "The relaxed crystal is itself among the listed phases, one from the Materials Project.", "In our tests on ten oxides and oxychlorides of divalent Cu, the gap in r²SCAN with a U missed measured ones by 0.4 eV on average, and was from 1.0 too narrow to 0.4 too wide.", "r²SCAN+U can choose the wrong magnetic order, or give one to a crystal that really has none."], "caution": "Some of these results are doubtful; see the notes after them.", "values": {"formation_energy_eV_per_atom": -1.986, "energy_above_hull_meV_per_atom": 25, "band_gap_eV": 0.5, "density_g_per_cm3": 5.54, "volume_Å3_per_atom": 12.84, "magnetic_order": "antiferromagnetic", "kind_of_order_is_decided_in_this_method": true, "net_moment_μB_per_formula_unit": 0.0, "dimensions_of_bonding": 3, "is_polar": false, "nearest_neighbours_Å": {"Cu–O": 1.91, "Ca–O": 2.49, "Sr–O": 2.58}, "neighbours": {"Sr1 and Sr2": "8 O at 2.58 to 2.62 Å [SrO₈ cube]", "Ca": "8 O (4 at 2.49 and 4 at 2.58 Å) [distorted CaO₈ cube]", "Cu1 and Cu2": "4 O at 1.91 to 1.97 Å [CuO₄ square]", "O1, O3 and O5": "2 Cu at 1.96 to 1.97 Å (180° apart) and 4 Sr at 2.58 to 2.59 Å", "O2": "2 Cu at 1.91 Å (180° apart) and 4 Ca at 2.58 Å", "O4": "2 Cu at 1.96 Å (176° apart), 2 Ca at 2.49 Å and 2 Sr at 2.62 Å"}, "shortest_distances_of_other_pairs_Å": {"Ca–Cu": 3.21, "Sr–Cu": 3.24, "Sr–Sr": 3.36, "Ca–Ca": 3.36, "Cu–Cu": 3.36, "Sr–Ca": 3.86}, "lowest_mixture_of_other_formulas": [{"formula": "SrCuO2", "space_group": "Cmcm", "share_of_atoms": 0.75, "formation_energy_eV_per_atom": -1.993, "structure_is_from": "the Materials Project"}, {"formula": "Ca2CuO3", "space_group": "Immm", "share_of_atoms": 0.15, "formation_energy_eV_per_atom": -2.476, "structure_is_from": "the Materials Project"}, {"formula": "CaCu3O4", "space_group": "Pm-3n", "share_of_atoms": 0.1, "formation_energy_eV_per_atom": -1.446, "structure_is_from": "the Materials Project"}], "energy_above_that_mixture_meV_per_atom": 25}, "structure": {"cell": {"a": 3.361, "b": 3.92, "c": 15.596}, "sites": [["Sr", "1a", 0, 0, 0], ["Sr", "2q", 0, 0, 0.2528], ["Ca", "1c", 0, 0, 0.5], ["Cu", "2t", 0.5, 0.5, 0.1259], ["Cu", "2t", 0.5, 0.5, 0.3778], ["O", "1f", 0.5, 0.5, 0], ["O", "1h", 0.5, 0.5, 0.5], ["O", "2s", 0.5, 0, 0.1264], ["O", "2s", 0.5, 0, 0.3818], ["O", "2t", 0.5, 0.5, 0.2521]], "relaxed_in": "r²SCAN+U (U = 3 eV on Cu)", "before_relaxation": {"source": "a calculated one from the Materials Project", "space_group": "Pmmm", "cell": {"a": 3.424, "b": 3.948, "c": 15.685}, "sites": [["Sr", "1a", 0, 0, 0], ["Sr", "2q", 0, 0, 0.2517], ["Ca", "1c", 0, 0, 0.5], ["Cu", "2t", 0.5, 0.5, 0.1255], ["Cu", "2t", 0.5, 0.5, 0.3772], ["O", "1f", 0.5, 0.5, 0], ["O", "1h", 0.5, 0.5, 0.5], ["O", "2s", 0.5, 0, 0.1258], ["O", "2s", 0.5, 0, 0.3822], ["O", "2t", 0.5, 0.5, 0.2517]]}}, "notes_on_the_results": {"notes": ["Occupations of the d shells' natural orbitals, out of 1 for each spin, with U = 3 eV on Cu: Cu1, majority 1.00 × 3, 0.97 × 2 and minority 1.00 × 3, 0.97, 0.47; Cu2, majority 1.00 × 3, 0.97 × 2 and minority 1.00 × 3, 0.97, 0.47.", "The electrons with a U may settle in several states, and this is the lowest that a search found in this cell.", "Whether the band gap is direct is left open, since the calculated cell, of 32 atoms, is nearly 8 copies of a smaller one, whose bands it folds together."]}, "run_times": {"relaxation_and_ground_state": ["The learned potential PET-MAD, first guess at the structure, which DFT may not use (16 atoms): 12 s on 4 vCPUs (Intel Xeon).", "r²SCAN+U single point, 12 runs: from 28 s (32 atoms, 15 k-points, spin-polarised, light settings) to 8.9 min (16 atoms, 140 k-points, spin-polarised, light settings) on 4 vCPUs, summing to 30 min.", "r²SCAN+U single point, 30 runs (spin-polarised): from 23 s (16 atoms, 160 k-points, light settings) to 2.9 min (16 atoms, 1,008 k-points) on 16 vCPUs (AMD EPYC), summing to 28 min.", "r²SCAN+U search for the lowest filling of the orbitals, 3 runs (spin-polarised, light settings): from 35 s (32 atoms, 9 k-points) to 6.1 min (16 atoms, 18 k-points) on 4 vCPUs (AMD EPYC), summing to 8.1 min.", "r²SCAN+U relaxation, 8 runs (spin-polarised): from 47 s (16 atoms, 180 k-points, 6 steps) to 2.3 min (32 atoms, 96 k-points, 5 steps) on 16 vCPUs (AMD EPYC), summing to 11 min.", "r²SCAN+U single point, 6 runs (spin-polarised, light settings): from 49 s (16 atoms, 160 k-points) to 2.2 min (32 atoms, 80 k-points) on 16 vCPUs (AMD EPYC), summing to 8.1 min.", "r²SCAN+U single point, 2 runs (spin-polarised, light settings): 53 s (32 atoms, 15 k-points) and 91 s (16 atoms, 140 k-points) on 4 vCPUs (AMD EPYC).", "r²SCAN+U single point with band energies, 3 runs (32 atoms, 96 k-points, spin-polarised): from 76 s (bands at 34 k-points) to 2.5 min (bands at 86 k-points) on 16 vCPUs (AMD EPYC), summing to 6.1 min.", "Together these used 17 vCPU-hours."]}}